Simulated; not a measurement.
{"formula": "Zr2TaPt", "space_group": "P4/mmm", "property": "plasma frequency and Fermi velocity", "method": {"name": "r²SCAN", "program": "The DFT code and BoltzTraP2 26.3.1", "known_error": "In our tests on 28 metals, its plasma frequencies missed the measured ones by 13% in the median and were mostly too high, most of all in the magnets Fe and FeSn, at 1.7 and 2.6 times the measured."}, "notes": ["BoltzTraP2 interpolated the bands from 252 irreducible k-points. The sums over the Fermi surface are at 300 K, without spin–orbit coupling. The plasma frequency is Drude's, unscreened. All electrons are taken to have one mean free path λ, which isn't calculated. Correlations that make electrons heavier are left out."], "values": {"plasma_frequency_eV": 5.44, "rms_fermi_velocity_1e5_m_per_s": 5.27, "resistivity_times_mean_free_path_1e-16_ohm_m2": 9.24, "lowest_plasma_frequency_eV": 4.32, "highest_plasma_frequency_eV": 5.92, "resistivity_times_mean_free_path_along_best_axis_1e-16_ohm_m2": 8.0, "resistivity_times_mean_free_path_along_worst_axis_1e-16_ohm_m2": 13.4}, "structure": {"cell": {"a": 3.367, "c": 6.799}, "sites": [["Zr", "2g", 0, 0, 0.2566], ["Ta", "1c", 0.5, 0.5, 0], ["Pt", "1d", 0.5, 0.5, 0.5]], "relaxed_in": "r²SCAN", "starting_structure": "a calculated one from the Alexandria database"}, "ground_state": {"method": "r²SCAN", "program": "dft", "energy_above_hull_meV_per_atom": 102, "magnetic_order": "none"}, "notes_on_the_results": {"notes": ["The plasma frequency is 5.92 eV in the ab plane and 4.32 along c, with a root mean square of 5.44. On their own k-mesh, these sums have 0.79 states per eV and atom at the Fermi level.", "The resistivity times λ is 8.00 × 10⁻¹⁶ Ω m² in the ab plane and 13.4 along c, with a harmonic mean of 9.24."]}, "run_times": {"this_property": ["r²SCAN single point with band energies, 3 runs (4 atoms, 512 k-points): from 5 s (bands at 105 k-points) to 9 s (bands at 320 k-points) on 4 vCPUs, summing to 20 s.", "BoltzTraP2, band interpolation and Boltzmann transport, 2 runs (4 atoms, 5 bands): 5 s (105 irreducible k-points) and 6 s (252 irreducible k-points) on 4 vCPUs (Intel Xeon).", "Together these used 2.1 vCPU-minutes."]}}